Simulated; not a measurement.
{"formula": "Ni2VO3(PO4)", "space_group": "Cm", "property": "magnetic ground state among collinear orders", "method": {"name": "r²SCAN+U (U = 2.4 eV on Ni and 1 eV on V)", "program": "dft", "known_error": "On oxides and halides with a U in our tests, it told rightly whether a magnet has a net moment or is an antiferromagnet in 158 of 184, missed measured ordered moments by 0.3 μB on average, and gave an order to 10 of 11 that really have none. Its competing phases and elements may have used one too. Put on one zero, their energies agreed within 0.13 meV per atom in nine of ten, but about one magnetic run in fifty ended in another state."}, "notes": ["The moments are spins alone, and a site's is that within a sphere whose radius is about 0.4 of its atom's shortest bond.", "A label such as O1 counts that element's sites, in the structure's order.", "In our tests on oxides of divalent Mn or Ni, the gap in r²SCAN with a U was mostly too narrow, by up to 1.8 eV."], "caution": "Some of these results are doubtful; see the notes after them.", "values": {"magnetic_order": "antiferromagnetic", "kind_of_order_is_decided_in_this_method": true, "net_moment_μB_per_formula_unit": 0.0, "site_moments_μB": {"Ni": [1.7, -1.7], "O1": [0.05, -0.05], "O3": [0.05, -0.05]}, "list_of_orders": [{"order": "the ground state's order (spins opposed in none of the Ni–Ni pairs at 3.11 Å, all at 3.32 Å and none at 4.73 Å)", "energy_meV_per_magnetic_atom": -1.2}, {"order": "spins opposed in none of the Ni–Ni pairs at 3.11 Å, all at 3.32 Å and all at 4.73 Å", "energy_meV_per_magnetic_atom": -0.9}, {"order": "spins opposed in none of the Ni–Ni pairs at 3.11 Å, none at 3.32 Å and all at 4.73 Å", "energy_meV_per_magnetic_atom": -0.5}, {"order": "parallel spins", "energy_meV_per_magnetic_atom": 0}, {"order": "spins opposed in all of the Ni–Ni pairs at 3.11 Å, all at 3.32 Å and all at 4.73 Å", "energy_meV_per_magnetic_atom": 0.0}]}, "structure": {"cell": {"a": 6.29, "b": 8.38, "c": 4.728, "beta": 102.01}, "sites": [["Ni", "4b", 0, 0.1858, 0], ["V", "2a", 0.2584, 0, 0.5961], ["P", "2a", 0.7313, 0, 0.4045], ["O", "2a", 0.1291, 0, 0.2392], ["O", "2a", 0.5309, 0, 0.5425], ["O", "2a", 0.9213, 0, 0.6756], ["O", "4b", 0.2335, 0.3485, 0.2237], ["O", "4b", 0.2624, 0.1729, 0.7867]], "relaxed_in": "r²SCAN+U (U = 2.4 eV on Ni and 1 eV on V)", "starting_structure": "a calculated one from the Open Quantum Materials Database"}, "ground_state": {"method": "r²SCAN+U", "program": "dft", "energy_above_hull_meV_per_atom": 20}, "notes_on_the_results": {"notes": ["By their coarse meshes of k-points, the list's energies can be several meV off.", "Spins are parallel out to 3.11 Å, and opposed in all of the Ni–Ni pairs at 3.32 Å and in none at 4.73 Å. The spins form alternating (100) layers, 3.1 Å apart.", "This is the lowest state found from ten collinear starts. The list's distances and energies, per Ni, are from rougher runs with fewer k-points, on the structure relaxed from parallel spins. With the full k-points, and relaxed only where that promised a gain, this state lies 1.2 meV per Ni below parallel spins. Relaxing this order promised next to no gain, so its structure is the one to which the parallel start relaxed. The list leaves out further states, from +0.5 up."]}}